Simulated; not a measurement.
{"formula": "NaCuHfSe3", "space_group": "Pnma", "property": "spin–orbit splittings at the band edges", "method": {"name": "r²SCAN with spin–orbit coupling", "program": "dft", "known_error": "In our tests on 11 semiconductors with no atom heavier than tellurium, r²SCAN's split-off energies were typically 5% under the measured ones (in Carrier and Wei, arXiv:cond-mat/0403409), while its gaps are usually too narrow, and its spin splittings have had only one test against measurement (Sakano et al., arXiv:1205.3005)."}, "notes": ["The bands, and so the gap, were made self-consistent with spin–orbit coupling, with no atom moved.", "The crystal has an inversion, which with time reversal keeps every level twofold, so no band's spins are split.", "The remaining notes are on the crystal's structure and ground state.", "r²SCAN puts Cu's and Ag's filled d levels too high, so such a compound's gap is typically 0.6 to 1.1 eV too narrow, and can close."], "values": {"r²SCAN_gap_without_the_coupling_eV": 0.59, "r²SCAN_gap_with_the_coupling_eV": 0.58, "valence_top_at": "Γ", "conduction_bottom_at": "Γ", "valence_spin_splitting_meV": 0, "valence_spin_splitting_coefficient_α_eV_Å": 0, "conduction_spin_splitting_meV": 0, "conduction_spin_splitting_coefficient_α_eV_Å": 0}, "measured": ["Measured on NaHfCuSe3 (P21/m): band gap 1.3 eV (powder, diffuse reflectance)."], "structure": {"cell": {"a": 13.584, "b": 3.828, "c": 10.272}, "sites": [["Na", "4c", 0.2273, 0.25, 0.0441], ["Cu", "4c", 0.4928, 0.25, 0.5897], ["Hf", "4c", 0.0097, 0.25, 0.3222], ["Se", "4c", 0.1025, 0.25, 0.5636], ["Se", "4c", 0.3641, 0.25, 0.7529], ["Se", "4c", 0.3951, 0.25, 0.3803]], "relaxed_in": "r²SCAN", "starting_structure": "a measured one from the Crystallography Open Database"}, "ground_state": {"method": "r²SCAN", "program": "dft", "energy_above_hull_meV_per_atom": 0, "magnetic_order": "none"}, "notes_on_the_results": {"notes": ["Without the coupling, neither edge is a threefold level that lies clear of the other bands, so no split-off energy is given."]}, "run_times": {"this_property": ["r²SCAN+SOC single point with band energies (24 atoms, 36 k-points, with a search for the band edges over many further k-points): 30 s on 16 vCPUs (AMD EPYC)."]}}